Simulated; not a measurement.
{"formula": "La2CoSi2", "space_group": "C2/m", "property": "electric field gradients and quadrupole couplings", "method": {"name": "r²SCAN", "program": "dft", "known_error": "These runs use the DFT code's usual PAW data, as the ground state did."}, "notes": ["The gradients are for atoms at rest. Vzz is the tensor's principal value of largest size. A coupling is the size of eQVzz/h, for the isotope's tabulated quadrupole moment Q (Stone, IAEA, INDC(NDS)-0833, 2021). A site's number counts its element's sites in the structure's order.", "The gradients are those of the magnetic state, whose order, uneven filling of the orbitals or slight distortion can give a site a gradient or an asymmetry that the structure's symmetry forbids. Where it makes a site's atoms differ, the largest is given. An NQR line leaves out the hyperfine field of that order, which would split it.", "The remaining notes are on the crystal's structure and ground state.", "r²SCAN puts the magnetic metals Cr, Fe and Co too low in energy beside many of their compounds, so one that has been made can seem unstable, most of all where that element is among its competing phases.", "A non-collinear magnetic order, of which none was calculated, may be lower.", "r²SCAN can give a metal moments that are too large, or that the real one lacks, and can choose the wrong order."], "caution": "Some of these results are doubtful; see the notes after them.", "values": {"sites": {"La1": {"Vzz_1e21_V_per_m2": 12.6, "asymmetry": 0.14, "isotope": "139La", "quadrupole_coupling_size_MHz": 63.0, "highest_NQR_line_MHz": 13.5}, "La2": {"Vzz_1e21_V_per_m2": -7.4, "asymmetry": 0.47, "isotope": "139La", "quadrupole_coupling_size_MHz": 36.9, "highest_NQR_line_MHz": 7.72}, "Co": {"Vzz_1e21_V_per_m2": -5.27, "asymmetry": 0.81, "Vzz_axis": "at 78° to its shortest bond (to Si)", "isotope": "59Co", "quadrupole_coupling_size_MHz": 53.5, "highest_NQR_line_MHz": 10.7}, "Si1": {"Vzz_1e21_V_per_m2": 2.49, "asymmetry": 0.2}, "Si2": {"Vzz_1e21_V_per_m2": 2.87, "asymmetry": 0.63}}}, "structure": {"cell": {"a": 11.695, "b": 4.224, "c": 10.36, "beta": 119.89}, "sites": [["La", "4i", 0.0043, 0, 0.339], ["La", "4i", 0.1884, 0, 0.0959], ["Co", "4i", 0.2846, 0, 0.6262], ["Si", "4i", 0.316, 0, 0.4239], ["Si", "4i", 0.5119, 0, 0.1296]], "relaxed_in": "r²SCAN", "starting_structure": "a guess, made by putting other elements into a known structure and scaling its cell"}, "ground_state": {"method": "r²SCAN", "program": "dft", "energy_above_hull_meV_per_atom": 81, "magnetic_order": "antiferromagnetic"}, "notes_on_the_results": {"notes": ["At La1, La2, Si1 and Si2, a coarser mesh of k-points may change the gradient by up to a quarter, or by 0.04 × 10²¹ V/m² where it is small.", "Where the asymmetry is near 1, Vzz's sign and axis say little.", "The remaining notes are on the crystal's structure and ground state.", "In its magnetic order, a distortion strains the crystal by up to 0.2% and shifts atoms by up to 0.03 Å, which is averaged out in the structure that is given."]}, "run_times": {"this_property": ["r²SCAN single point with electric field gradients (20 atoms, 420 k-points, spin-polarised): 7.6 min on 16 vCPUs (Intel Xeon).", "r²SCAN single point with electric field gradients on a coarser k-mesh as a check (20 atoms, 216 k-points, spin-polarised): 1.8 min on 16 vCPUs (Intel Xeon).", "Together these used 2.5 vCPU-hours."]}}